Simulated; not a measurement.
{"formula": "SrIn4", "space_group": "I4/mmm", "property": "surface energy and work function", "of": {"face": "(1 0 1)", "terminations": ["Sr, with In at 1.14 Å beneath it as cut", "In, with In at 0.62 Å and In at 1.66 Å beneath it as cut"]}, "method": {"name": "r²SCAN on a slab", "program": "dft", "known_error": "In our r²SCAN tests, work functions were 0.2 eV too low on average and up to 0.7 (37 faces of 16 crystals), and five elements' mean surface energies within 21% of measurement; compounds' are untested."}, "notes": ["The surface stress is rough: in our test on one face of a metal, it went from 0.8 to 1.9 N/m with the mesh and the thickness.", "The cut breaks 24.9 Sr–In (3.74 to 3.90 Å) and 12.5 In–In (2.95 to 3.47 Å) bonds per nm², for the two new faces together.", "The slab's two sides differ, so its energy and stress are their means, and any pair of numbers is in the order of the terminations.", "The slab is bare and stoichiometric. A learned potential (PET-OMat) chose its cut and starting positions, from which r²SCAN relaxed it, with its middle held. A reconstruction may have been missed, and no other thickness was tried."], "structure": {"cell": {"a": 4.905, "c": 12.128}, "sites": [["Sr", "2a", 0, 0, 0], ["In", "4d", 0, 0.5, 0.25], ["In", "4e", 0, 0, 0.3856]], "relaxed_in": "r²SCAN", "starting_structure": "a calculated one from the Materials Project", "slab": {"atoms": 20, "thickness_A": 18.2, "surface_cell": {"a": 4.91, "b": 6.99, "gamma": 110.6}}}, "values": {"mean_surface_energy_J_per_m2": 0.57, "work_function_eV": [2.61, 4.2], "mean_tensile_surface_stress_averaged_over_directions_N_per_m": 0.8, "outer_atoms_move_out_from_slab_middle_A": [{"Sr": -0.49}, {"In": -0.04}]}, "ground_state": {"method": "r²SCAN", "program": "dft", "energy_above_hull_meV_per_atom": 0, "magnetic_order": "none"}, "notes_on_the_results": {"notes": ["Another cut of this face gives 0.55 J/m²."]}, "run_times": {"this_property": ["The learned potential PET-OMat, first guess at the structure, which DFT may not use (5 atoms): 11 s on 4 vCPUs (Intel Xeon).", "The learned potential PET-OMat, screening and relaxations of candidate slabs, 3 runs (at most 112 atoms): from 44 s (1 face) to 2.5 min (12 faces) on 16 vCPUs, summing to 4.2 min.", "r²SCAN relaxation in a fixed cell, 5 runs (cell with vacuum): from 22 s (15 atoms, 64 k-points, 6 steps) to 2.7 min (30 atoms, 32 k-points, 8 steps) on 16 vCPUs (AMD EPYC), summing to 6.1 min.", "r²SCAN single point, 7 runs: from 24 s (10 atoms, 900 k-points) to 68 s (40 atoms, 60 k-points, cell with vacuum) on 16 vCPUs (AMD EPYC), summing to 5.4 min.", "r²SCAN single point, 3 runs (5 atoms): from 40 s (1,584 k-points) to 59 s (1,408 k-points) on 4 vCPUs (AMD EPYC), summing to 2.6 min.", "Together these used 4.4 vCPU-hours.", "These runs were for 5 cuts of its faces together."]}}